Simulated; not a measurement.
{"material": "amorphous B₀.₆Ba₀.₄O₁.₁₁N₀.₁₂ on Si", "family": "amorphous insulators on silicon, germanium and other cubic channels", "design": {"channel": "Si", "host": "B", "guest": "Ba", "share": 0.4, "nitrogen": 0.1}, "what": "one periodic stack of amorphous B₀.₆Ba₀.₄O₁.₁₁N₀.₁₂ and Si(001), with two interfaces", "formula": "Ba23B35N9O78Si88", "method": "A stack is periodic, with two abrupt interfaces on Si(001), and has no native oxide, interlayer, hydrogen or fixed charge. The insulator has just enough extra anions to take the electrons of the faces' cut bonds. The insulator was melted and quenched between the faces by the learned potential PET-MAD, with every mass set to 25 u, under restraints that keep the channel whole, its back bonds free of anions, the anions apart and the film unpolarised. Then r²SCAN relaxed it for up to about eight steps at one k-point, with the channel's inner planes held, and lined up the two sides by the potentials at their atoms. The insulator's edges are medians over 6 cells of the glass alone, which PET-MAD quenched and r²SCAN relaxed. They are from PBE0 with 1/ε∞ of exact exchange, in one snapshot of PET-MAD's zero-point and 300 K vibrations. The channel's edges are HSE06's at r²SCAN's lattice, with the valence edge raised as spin–orbit coupling raises r²SCAN's. The code is our DFT code, but for the channel's lattice and spin–orbit shift and the glass's ε∞, which are VASP's.", "check_against_measurements": {"summary": "This method failed its check, against internal photoemission from one group on 12 channels and photoemission from seven groups on silicon. Between channels, a change in the insulator's conduction edge over the channel's valence edge was 0.68 eV off (root mean square), where 0.5 was allowed and predicting no change gives 0.70. A change of insulator was 0.69 eV off for electrons, against 0.64, and 0.87 for holes, against 0.92. Without silica, both were about twice as far off as predicting no change. Against internal photoemission, the conduction edges of insulators other than silica lay 0.5 eV too low on silicon, on average, and 0.5 eV too high on germanium. Barriers for holes were 0.7 eV too high on average, and Al₂O₃'s and HfO₂'s on silicon 0.9 to 2.3 eV too high. Nine of the alloy channels weren't compared, SiGe among them. The channel's gap, which the barrier for electrons subtracts, is unchecked, as are the density, the permittivity and the bonds.", "properties": {}}, "caveats": ["The potential feels no long-range field, and it sets where the ions near the interface end up, and so the interface's dipole. Melting eight pairs again in r²SCAN moved their mean barriers by up to 0.7 eV, and the standard errors leave that out.", "A stack has a gap if r²SCAN gives it over 0.3 eV at its one k-point. The others are averaged in, and the mean is unsound if they are the majority.", "By our own rule, a cell is partly crystallised if its cations' strongest Bragg peak is over half a perfect crystal's. Glassy ones have 0.15 to 0.4 of it, and some lie between.", "The hybrid's gaps of these glasses can miss those of real films by about 2 eV either way. Silica's is 9.9 eV against a measured 8.9 (Afanas'ev and Stesmans, 2000)."], "this_stack": {"electron_barrier_ev": 2.456, "hole_barrier_ev": 2.939, "r2scan_gap_at_one_k_point_ev": 0.354}, "mean_of_all_stacks": {"electron_barrier_ev": 1.797, "hole_barrier_ev": 3.6, "percent_with_a_gap": 90.0}, "partly_crystallised": false, "strongest_bragg_peak_of_the_cations": 0.241, "mean_atom_of_the_channel_faces": {"bonds_to_insulator_anions": 1.875, "bonds_to_insulator_cations": 0.0, "bonds_along_the_face": 0.125, "share_with_under_four_bonds": 0.0}, "largest_force_left_ev_angstrom": 1.026, "quench_ps": 13.8, "structure_from_learned_potential": {"lattice_angstrom": [[10.88, 0.0, 0.0], [0.0, 10.88, 0.0], [0.0, 0.0, 38.988]], "sites_fractional": [["Si", 0.9464, 0.9462, 0.3447], ["Si", 0.2672, 0.2731, 0.3503], ["Si", 0.03, 0.5172, 0.3498], ["Si", 0.2325, 0.7331, 0.3477], ["Si", 0.5274, 0.0122, 0.3546], ["Si", 0.7293, 0.2317, 0.3526], ["Si", 0.4779, 0.4829, 0.3502], ["Si", 0.7942, 0.7883, 0.3425], ["Si", 0.1292, 0.3754, 0.3127], ["Si", 0.378, 0.1212, 0.3176], ["Si", 0.1202, 0.873, 0.3136], ["Si", 0.3735, 0.6224, 0.3129], ["Si", 0.6226, 0.3723, 0.3157], ["Si", 0.8711, 0.1243, 0.316], ["Si", 0.6249, 0.8759, 0.3144], ["Si", 0.8801, 0.619, 0.3144], ["Si", 0.9991, 0.2476, 0.2804], ["Si", 0.2501, 0.0017, 0.2808], ["Si", 0.9991, 0.7468, 0.2783], ["Si", 0.2503, 0.5001, 0.2777], ["Si", 0.4986, 0.2471, 0.2802], ["Si", 0.7485, 0.0021, 0.279], ["Si", 0.5002, 0.7497, 0.2797], ["Si", 0.748, 0.4977, 0.2804], ["Si", 0.125, 0.125, 0.2442], ["Si", 0.375, 0.375, 0.2442], ["Si", 0.125, 0.625, 0.2442], ["Si", 0.375, 0.875, 0.2442], ["Si", 0.625, 0.125, 0.2442], ["Si", 0.875, 0.375, 0.2442], ["Si", 0.625, 0.625, 0.2442], ["Si", 0.875, 0.875, 0.2442], ["Si", 0.0, 0.0, 0.2093], ["Si", 0.25, 0.25, 0.2093], ["Si", 0.0, 0.5, 0.2093], ["Si", 0.25, 0.75, 0.2093], ["Si", 0.5, 0.0, 0.2093], ["Si", 0.75, 0.25, 0.2093], ["Si", 0.5, 0.5, 0.2093], ["Si", 0.75, 0.75, 0.2093], ["Si", 0.125, 0.375, 0.1744], ["Si", 0.375, 0.125, 0.1744], ["Si", 0.125, 0.875, 0.1744], ["Si", 0.375, 0.625, 0.1744], ["Si", 0.625, 0.375, 0.1744], ["Si", 0.875, 0.125, 0.1744], ["Si", 0.625, 0.875, 0.1744], ["Si", 0.875, 0.625, 0.1744], ["Si", 0.0, 0.25, 0.1395], ["Si", 0.25, 0.0, 0.1395], ["Si", 0.0, 0.75, 0.1395], ["Si", 0.25, 0.5, 0.1395], ["Si", 0.5, 0.25, 0.1395], ["Si", 0.75, 0.0, 0.1395], ["Si", 0.5, 0.75, 0.1395], ["Si", 0.75, 0.5, 0.1395], ["Si", 0.125, 0.125, 0.1046], ["Si", 0.375, 0.375, 0.1046], ["Si", 0.125, 0.625, 0.1046], ["Si", 0.375, 0.875, 0.1046], ["Si", 0.625, 0.125, 0.1046], ["Si", 0.875, 0.375, 0.1046], ["Si", 0.625, 0.625, 0.1046], ["Si", 0.875, 0.875, 0.1046], ["Si", 0.9951, 0.0039, 0.071], ["Si", 0.2505, 0.2596, 0.0688], ["Si", 0.9994, 0.4977, 0.0697], ["Si", 0.2496, 0.7496, 0.0709], ["Si", 0.5053, 0.9991, 0.0686], ["Si", 0.7519, 0.2497, 0.0673], ["Si", 0.4938, 0.5067, 0.0669], ["Si", 0.7432, 0.7536, 0.0681], ["Si", 0.1246, 0.3833, 0.0314], ["Si", 0.3852, 0.1367, 0.0362], ["Si", 0.1227, 0.8775, 0.0395], ["Si", 0.3612, 0.6375, 0.0303], ["Si", 0.6283, 0.3846, 0.0333], ["Si", 0.8798, 0.1181, 0.0315], ["Si", 0.6225, 0.8785, 0.029], ["Si", 0.8784, 0.6289, 0.0364], ["Si", 0.0435, 0.2123, 0.9998], ["Si", 0.2467, 0.0102, 0.0085], ["Si", 0.9991, 0.761, 0.0028], ["Si", 0.2032, 0.5492, 0.994], ["Si", 0.5086, 0.2572, 0.9977], ["Si", 0.7909, 0.966, 0.9932], ["Si", 0.4465, 0.7962, 0.9947], ["Si", 0.7634, 0.5057, 0.9991], ["O", 0.2089, 0.7208, 0.7071], ["O", 0.1021, 0.3263, 0.627], ["N", 0.5465, 0.6848, 0.6493], ["O", 0.3425, 0.918, 0.9864], ["O", 0.202, 0.2235, 0.384], ["Ba", 0.6193, 0.4387, 0.916], ["O", 0.3548, 0.3551, 0.9174], ["O", 0.8633, 0.394, 0.9883], ["O", 0.0484, 0.6895, 0.8671], ["O", 0.9452, 0.9408, 0.3874], ["O", 0.9875, 0.1818, 0.8472], ["B", 0.123, 0.7567, 0.6217], ["B", 0.4546, 0.4754, 0.5261], ["O", 0.1271, 0.8515, 0.4445], ["O", 0.8349, 0.18, 0.4973], ["Ba", 0.4303, 0.6698, 0.5887], ["O", 0.1839, 0.69, 0.6011], ["B", 0.9929, 0.2147, 0.7281], ["Ba", 0.7063, 0.3356, 0.6993], ["Ba", 0.6812, 0.9885, 0.4683], ["N", 0.7334, 0.0176, 0.9552], ["O", 0.2609, 0.7027, 0.9297], ["O", 0.5637, 0.6649, 0.7696], ["O", 0.2999, 0.1434, 0.9062], ["O", 0.719, 0.8457, 0.7237], ["B", 0.6977, 0.1416, 0.9483], ["Ba", 0.8187, 0.6365, 0.8347], ["B", 0.2372, 0.6118, 0.7139], ["Ba", 0.4633, 0.7205, 0.4229], ["Ba", 0.4756, 0.9916, 0.9292], ["O", 0.725, 0.528, 0.6397], ["O", 0.6662, 0.5081, 0.7398], ["B", 0.4277, 0.1651, 0.731], ["B", 0.2563, 0.5825, 0.491], ["O", 0.1133, 0.9029, 0.8714], ["O", 0.4881, 0.961, 0.391], ["Ba", 0.7771, 0.7703, 0.9301], ["O", 0.8269, 0.4235, 0.8728], ["O", 0.4685, 0.8527, 0.7807], ["Ba", 0.025, 0.9761, 0.8111], ["Ba", 0.2463, 0.3415, 0.7796], ["B", 0.5374, 0.7165, 0.8856], ["O", 0.3726, 0.3778, 0.3597], ["O", 0.384, 0.9162, 0.4693], ["O", 0.6616, 0.7991, 0.8088], ["O", 0.8189, 0.8921, 0.8413], ["O", 0.1502, 0.9873, 0.7508], ["O", 0.6065, 0.4105, 0.5997], ["Ba", 0.2208, 0.5189, 0.8759], ["O", 0.8237, 0.4426, 0.5913], ["B", 0.4147, 0.2025, 0.4696], ["O", 0.5972, 0.7723, 0.5419], ["B", 0.7191, 0.4558, 0.6092], ["B", 0.6218, 0.5466, 0.7695], ["Ba", 0.256, 0.0089, 0.4119], ["N", 0.6197, 0.4805, 0.8026], ["N", 0.3113, 0.1315, 0.731], ["B", 0.7082, 0.9086, 0.826], ["O", 0.3892, 0.4323, 0.612], ["O", 0.6304, 0.1201, 0.3586], ["B", 0.3179, 0.8902, 0.4951], ["O", 0.29, 0.794, 0.3806], ["Ba", 0.641, 0.2333, 0.5382], ["B", 0.9211, 0.363, 0.9588], ["B", 0.852, 0.4682, 0.5556], ["O", 0.1142, 0.3609, 0.8316], ["O", 0.0648, 0.3025, 0.7347], ["Ba", 0.4134, 0.987, 0.8314], ["B", 0.3909, 0.7001, 0.9304], ["B", 0.0699, 0.763, 0.4568], ["N", 0.8977, 0.8561, 0.9838], ["Ba", 0.0338, 0.7537, 0.5401], ["O", 0.2768, 0.5042, 0.7195], ["O", 0.2169, 0.5825, 0.5216], ["O", 0.5886, 0.1905, 0.9671], ["B", 0.079, 0.7929, 0.8842], ["B", 0.8214, 0.3481, 0.4149], ["Ba", 0.1606, 0.3968, 0.559], ["B", 0.5093, 0.4756, 0.8166], ["O", 0.7082, 0.5712, 0.9659], ["O", 0.0364, 0.294, 0.5019], ["B", 0.9335, 0.2401, 0.4995], ["Ba", 0.2999, 0.33, 0.671], ["O", 0.1491, 0.1056, 0.9866], ["B", 0.5603, 0.7768, 0.7878], ["B", 0.6356, 0.609, 0.646], ["O", 0.5339, 0.2087, 0.7277], ["B", 0.5632, 0.6966, 0.5142], ["O", 0.9003, 0.8263, 0.7631], ["O", 0.3082, 0.2138, 0.4574], ["O", 0.0592, 0.8288, 0.6392], ["O", 0.6445, 0.654, 0.8814], ["B", 0.3347, 0.3868, 0.9513], ["Ba", 0.4971, 0.7641, 0.7123], ["B", 0.3838, 0.2336, 0.9014], ["Ba", 0.7324, 0.1959, 0.8559], ["O", 0.9195, 0.129, 0.7207], ["B", 0.5009, 0.3949, 0.6231], ["O", 0.0653, 0.7861, 0.9225], ["Ba", 0.8002, 0.5921, 0.4822], ["O", 0.7728, 0.4295, 0.5315], ["O", 0.1289, 0.6288, 0.3566], ["B", 0.8027, 0.8346, 0.7456], ["O", 0.8444, 0.8656, 0.4387], ["O", 0.8595, 0.3991, 0.4422], ["O", 0.0223, 0.6722, 0.4723], ["O", 0.4911, 0.223, 0.8847], ["N", 0.7769, 0.2853, 0.3894], ["O", 0.8972, 0.3116, 0.657], ["O", 0.5238, 0.1865, 0.4799], ["O", 0.6433, 0.0148, 0.8244], ["Ba", 0.0694, 0.0854, 0.9131], ["B", 0.916, 0.3978, 0.8952], ["Ba", 0.1248, 0.3827, 0.4347], ["O", 0.6673, 0.9808, 0.5341], ["O", 0.9986, 0.4551, 0.3848], ["O", 0.3997, 0.4654, 0.8277], ["O", 0.0274, 0.3426, 0.8869], ["N", 0.108, 0.6712, 0.9767], ["O", 0.5287, 0.5546, 0.3821], ["O", 0.2559, 0.1069, 0.7922], ["O", 0.7863, 0.7852, 0.385], ["O", 0.9598, 0.5274, 0.5497], ["B", 0.2386, 0.07, 0.7585], ["O", 0.5164, 0.8371, 0.8802], ["B", 0.6983, 0.8606, 0.5359], ["O", 0.288, 0.574, 0.46], ["Ba", 0.0316, 0.9045, 0.704], ["O", 0.7382, 0.2129, 0.9226], ["B", 0.997, 0.3209, 0.6415], ["O", 0.4103, 0.3687, 0.5311], ["O", 0.5237, 0.3405, 0.6536], ["B", 0.1453, 0.7227, 0.9437], ["O", 0.4357, 0.6444, 0.9], ["O", 0.9005, 0.4292, 0.9297], ["O", 0.0022, 0.2646, 0.9606], ["O", 0.5961, 0.7243, 0.4817], ["B", 0.0424, 0.2923, 0.852], ["O", 0.2526, 0.8622, 0.5206], ["N", 0.4981, 0.5862, 0.5237], ["O", 0.2475, 0.4749, 0.9579], ["N", 0.4732, 0.7495, 0.9542], ["O", 0.8093, 0.8097, 0.5286], ["B", 0.8602, 0.8639, 0.4055], ["O", 0.4063, 0.3437, 0.9771]]}, "structure_after_r2scan": {"lattice_angstrom": [[10.88, 0.0, 0.0], [0.0, 10.88, 0.0], [0.0, 0.0, 38.988]], "sites_fractional": [["Si", 0.9586, 0.9479, 0.344], ["Si", 0.2675, 0.2695, 0.3513], ["Si", 0.0276, 0.5137, 0.3507], ["Si", 0.2311, 0.7297, 0.35], ["Si", 0.522, 0.0133, 0.3549], ["Si", 0.7284, 0.228, 0.3533], ["Si", 0.4768, 0.481, 0.3519], ["Si", 0.8004, 0.7952, 0.344], ["Si", 0.1285, 0.3728, 0.3133], ["Si", 0.3776, 0.1217, 0.3171], ["Si", 0.1264, 0.8709, 0.3131], ["Si", 0.3748, 0.6229, 0.314], ["Si", 0.623, 0.3723, 0.3163], ["Si", 0.8731, 0.1235, 0.3163], ["Si", 0.6259, 0.8758, 0.3158], ["Si", 0.8779, 0.6204, 0.3156], ["Si", 0.9992, 0.2476, 0.2804], ["Si", 0.2517, 0.0021, 0.2805], ["Si", 0.9994, 0.7458, 0.2792], ["Si", 0.2505, 0.4997, 0.2791], ["Si", 0.499, 0.2482, 0.2808], ["Si", 0.7489, 0.0014, 0.2799], ["Si", 0.5011, 0.7498, 0.2804], ["Si", 0.7479, 0.4981, 0.2809], ["Si", 0.125, 0.125, 0.2442], ["Si", 0.375, 0.375, 0.2442], ["Si", 0.125, 0.625, 0.2442], ["Si", 0.375, 0.875, 0.2442], ["Si", 0.625, 0.125, 0.2442], ["Si", 0.875, 0.375, 0.2442], ["Si", 0.625, 0.625, 0.2442], ["Si", 0.875, 0.875, 0.2442], ["Si", 0.0, 0.0, 0.2093], ["Si", 0.25, 0.25, 0.2093], ["Si", 0.0, 0.5, 0.2093], ["Si", 0.25, 0.75, 0.2093], ["Si", 0.5, 0.0, 0.2093], ["Si", 0.75, 0.25, 0.2093], ["Si", 0.5, 0.5, 0.2093], ["Si", 0.75, 0.75, 0.2093], ["Si", 0.125, 0.375, 0.1744], ["Si", 0.375, 0.125, 0.1744], ["Si", 0.125, 0.875, 0.1744], ["Si", 0.375, 0.625, 0.1744], ["Si", 0.625, 0.375, 0.1744], ["Si", 0.875, 0.125, 0.1744], ["Si", 0.625, 0.875, 0.1744], ["Si", 0.875, 0.625, 0.1744], ["Si", 0.0, 0.25, 0.1395], ["Si", 0.25, 0.0, 0.1395], ["Si", 0.0, 0.75, 0.1395], ["Si", 0.25, 0.5, 0.1395], ["Si", 0.5, 0.25, 0.1395], ["Si", 0.75, 0.0, 0.1395], ["Si", 0.5, 0.75, 0.1395], ["Si", 0.75, 0.5, 0.1395], ["Si", 0.125, 0.125, 0.1046], ["Si", 0.375, 0.375, 0.1046], ["Si", 0.125, 0.625, 0.1046], ["Si", 0.375, 0.875, 0.1046], ["Si", 0.625, 0.125, 0.1046], ["Si", 0.875, 0.375, 0.1046], ["Si", 0.625, 0.625, 0.1046], ["Si", 0.875, 0.875, 0.1046], ["Si", 0.9959, 0.0026, 0.0712], ["Si", 0.2514, 0.2579, 0.0694], ["Si", 0.0007, 0.4952, 0.0705], ["Si", 0.2504, 0.7476, 0.0715], ["Si", 0.5071, 0.9973, 0.0687], ["Si", 0.7538, 0.2478, 0.0675], ["Si", 0.4961, 0.5037, 0.0676], ["Si", 0.743, 0.7526, 0.0684], ["Si", 0.1235, 0.3778, 0.0323], ["Si", 0.3857, 0.1356, 0.037], ["Si", 0.123, 0.8743, 0.0404], ["Si", 0.3608, 0.629, 0.032], ["Si", 0.6325, 0.3846, 0.0336], ["Si", 0.8783, 0.1131, 0.0313], ["Si", 0.6213, 0.8738, 0.0284], ["Si", 0.8804, 0.6268, 0.038], ["Si", 0.0429, 0.2068, 0.0009], ["Si", 0.2482, 0.0063, 0.0103], ["Si", 0.0022, 0.7543, 0.0041], ["Si", 0.2056, 0.5395, 0.996], ["Si", 0.5133, 0.2535, 0.9998], ["Si", 0.7939, 0.9562, 0.9934], ["Si", 0.4407, 0.7857, 0.9964], ["Si", 0.7709, 0.5055, 0.9997], ["O", 0.2442, 0.7002, 0.7169], ["O", 0.0764, 0.3434, 0.6244], ["N", 0.4918, 0.7119, 0.6521], ["O", 0.3412, 0.9106, 0.9884], ["O", 0.2035, 0.2168, 0.3848], ["Ba", 0.6192, 0.4334, 0.9215], ["O", 0.3364, 0.3312, 0.9187], ["O", 0.8707, 0.3944, 0.9885], ["O", 0.0444, 0.6785, 0.8684], ["O", 0.9764, 0.9334, 0.3874], ["O", 0.9853, 0.1591, 0.8495], ["B", 0.1442, 0.7925, 0.6214], ["B", 0.4764, 0.4827, 0.5183], ["O", 0.1138, 0.8755, 0.4614], ["O", 0.8533, 0.1689, 0.4986], ["Ba", 0.4145, 0.6954, 0.5756], ["O", 0.1757, 0.7308, 0.5955], ["B", 0.0365, 0.1888, 0.7173], ["Ba", 0.6675, 0.3634, 0.691], ["Ba", 0.7195, 0.9765, 0.4695], ["N", 0.7438, 0.0121, 0.9547], ["O", 0.2559, 0.683, 0.9289], ["O", 0.5712, 0.6787, 0.7638], ["O", 0.3172, 0.1159, 0.905], ["O", 0.6984, 0.8881, 0.7293], ["B", 0.7067, 0.1381, 0.9526], ["Ba", 0.8039, 0.6152, 0.8357], ["B", 0.271, 0.5888, 0.7203], ["Ba", 0.4631, 0.7198, 0.4242], ["Ba", 0.4941, 0.9743, 0.9344], ["O", 0.6806, 0.5678, 0.6394], ["O", 0.6702, 0.5013, 0.7409], ["B", 0.4097, 0.1396, 0.726], ["B", 0.2625, 0.5897, 0.4906], ["O", 0.1203, 0.888, 0.8741], ["O", 0.4782, 0.9571, 0.3902], ["Ba", 0.7984, 0.7626, 0.9277], ["O", 0.8268, 0.4049, 0.8733], ["O", 0.4564, 0.8435, 0.7858], ["Ba", 0.0175, 0.9492, 0.8162], ["Ba", 0.2461, 0.3112, 0.7789], ["B", 0.5392, 0.699, 0.889], ["O", 0.3695, 0.3775, 0.3607], ["O", 0.3915, 0.908, 0.471], ["O", 0.6523, 0.7875, 0.8116], ["O", 0.8059, 0.8684, 0.8479], ["O", 0.1649, 0.9307, 0.7616], ["O", 0.5801, 0.4618, 0.5937], ["Ba", 0.2159, 0.5025, 0.8757], ["O", 0.7992, 0.5077, 0.5919], ["B", 0.4384, 0.1862, 0.4654], ["O", 0.6132, 0.7693, 0.5382], ["B", 0.688, 0.5082, 0.6065], ["B", 0.6158, 0.5555, 0.7671], ["Ba", 0.2438, 0.9974, 0.4164], ["N", 0.5969, 0.501, 0.8014], ["N", 0.3204, 0.0661, 0.7356], ["B", 0.6969, 0.8904, 0.8317], ["O", 0.3595, 0.4499, 0.6028], ["O", 0.6253, 0.1211, 0.3598], ["B", 0.3432, 0.8863, 0.4999], ["O", 0.2785, 0.7848, 0.3849], ["Ba", 0.6424, 0.2279, 0.5356], ["B", 0.9251, 0.3581, 0.959], ["B", 0.8449, 0.4892, 0.5572], ["O", 0.1061, 0.338, 0.8302], ["O", 0.1056, 0.2819, 0.72], ["Ba", 0.4018, 0.9666, 0.8392], ["B", 0.3855, 0.6838, 0.9315], ["B", 0.0252, 0.7931, 0.457], ["N", 0.901, 0.8475, 0.9844], ["Ba", 0.0443, 0.7696, 0.5336], ["O", 0.2991, 0.4768, 0.7231], ["O", 0.2318, 0.5967, 0.5221], ["O", 0.5987, 0.1724, 0.9736], ["B", 0.08, 0.7787, 0.8863], ["B", 0.8393, 0.3306, 0.4152], ["Ba", 0.1572, 0.4098, 0.5576], ["B", 0.4866, 0.4807, 0.8138], ["O", 0.7197, 0.5742, 0.9665], ["O", 0.0453, 0.2993, 0.5017], ["B", 0.9466, 0.2378, 0.4992], ["Ba", 0.2829, 0.345, 0.6644], ["O", 0.1502, 0.101, 0.9879], ["B", 0.555, 0.7726, 0.7884], ["B", 0.5848, 0.6418, 0.6466], ["O", 0.4882, 0.2144, 0.7138], ["B", 0.5853, 0.7027, 0.5082], ["O", 0.8842, 0.8269, 0.7636], ["O", 0.3299, 0.2019, 0.4552], ["O", 0.1113, 0.8571, 0.6464], ["O", 0.6467, 0.6368, 0.8848], ["B", 0.3355, 0.3743, 0.952], ["Ba", 0.4674, 0.8287, 0.7152], ["B", 0.3896, 0.2173, 0.9036], ["Ba", 0.7348, 0.1717, 0.8646], ["O", 0.9709, 0.0944, 0.715], ["B", 0.4742, 0.4231, 0.614], ["O", 0.0631, 0.7717, 0.9241], ["Ba", 0.8188, 0.5663, 0.4806], ["O", 0.7767, 0.4235, 0.5348], ["O", 0.1265, 0.6251, 0.3562], ["B", 0.7858, 0.8555, 0.748], ["O", 0.9069, 0.8359, 0.4398], ["O", 0.8836, 0.369, 0.4436], ["O", 0.0173, 0.6797, 0.4711], ["O", 0.5032, 0.2221, 0.8903], ["N", 0.7835, 0.2757, 0.3899], ["O", 0.8736, 0.3293, 0.6554], ["O", 0.5479, 0.1678, 0.4753], ["O", 0.6349, 0.9982, 0.8315], ["Ba", 0.0854, 0.0771, 0.9164], ["B", 0.9182, 0.3844, 0.8954], ["Ba", 0.1407, 0.379, 0.4336], ["O", 0.6602, 0.9853, 0.535], ["O", 0.9973, 0.454, 0.3864], ["O", 0.3779, 0.4559, 0.8243], ["O", 0.0279, 0.3254, 0.8868], ["N", 0.111, 0.6614, 0.9786], ["O", 0.5289, 0.5506, 0.3841], ["O", 0.2562, 0.0848, 0.7962], ["O", 0.8042, 0.7941, 0.3874], ["O", 0.9552, 0.5416, 0.5498], ["B", 0.2475, 0.0231, 0.7654], ["O", 0.52, 0.8204, 0.8845], ["B", 0.7033, 0.8685, 0.5348], ["O", 0.2863, 0.5713, 0.4595], ["Ba", 0.0521, 0.8656, 0.7108], ["O", 0.746, 0.2213, 0.9298], ["B", 0.9724, 0.338, 0.6393], ["O", 0.4391, 0.3742, 0.5246], ["O", 0.4989, 0.3594, 0.6432], ["B", 0.1443, 0.7072, 0.9448], ["O", 0.4363, 0.6262, 0.9019], ["O", 0.9083, 0.4241, 0.9294], ["O", 0.0039, 0.2579, 0.9613], ["O", 0.632, 0.7346, 0.4772], ["B", 0.0384, 0.2716, 0.8522], ["O", 0.2998, 0.8614, 0.5291], ["N", 0.5067, 0.5977, 0.5133], ["O", 0.2513, 0.4628, 0.9604], ["N", 0.4616, 0.7362, 0.9561], ["O", 0.8187, 0.8352, 0.5255], ["B", 0.8991, 0.8526, 0.405], ["O", 0.4244, 0.3394, 0.9746]]}, "definitions": "The barrier for holes is the channel's valence edge less the insulator's, and that for electrons is the insulator's conduction edge less the channel's. By our own rule, the glass's valence edge passes over one filled level for every 20 anions, which in oxides usually puts it 0.2 to 0.7 eV under the highest, and with nitrogen can put it further. Its conduction edge passes over up to as many empty levels that are spread over fewer than ten atoms.", "run_times": ["r²SCAN and HSE06 on the channel's crystal in our DFT code (8 atoms): 26 s on 16 vCPUs (Intel Xeon).", "melt, quench and vibrations of the glass with PET-MAD, 6 runs (112 atoms): 2,874 to 3,070 s each on 4 vCPUs (AMD EPYC).", "r²SCAN relaxation of the glass in our DFT code, 6 runs (112 atoms): 888 to 1,437 s each on 16 vCPUs (Intel Xeon).", "levels of the glass in our DFT code, once with HSE06 and twice with dielectric-dependent PBE0, 6 runs (112 atoms): 399 to 1,462 s each on 16 vCPUs (Intel Xeon).", "melt and quench of the insulator on the channel with PET-MAD, 10 runs (233 atoms): 581 to 1,545 s each on 16 vCPUs (AMD EPYC, Intel Xeon).", "r²SCAN relaxation of the stack in our DFT code, 10 runs (233 atoms): 150 to 557 s each on 16 vCPUs (AMD EPYC, Intel Xeon)."]}